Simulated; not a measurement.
{"step": "Ge• + HF → Ge–F + H", "site": "a dangling bond on Ge, backed by three Ge", "place": "0.6 Å into the Ge from interface 2, the lower (001) face of Ge under Al₂O₃", "stack": "Al₂O₃ on Ge(001)", "series": ["a molecule that passivates one dangling bond and frees an H atom (at H116, a dangling bond on Ge, backed by three Ge) in a stack of Al₂O₃ on Ge(001), by the molecule", "the step X• + HF → X–F + H (X is the site's own atom), at the dangling bonds in a stack of Al₂O₃ on Ge(001)"], "model": "The clean cell has 242 atoms and is 11.4 × 11.4 Å in the plane. It repeats 17 Å of Ge and 13 Å of amorphous Al₂O₃, with no vacuum. The cell is a periodic stack of 17 Å of Ge(001), at its own r²SCAN lattice in the plane, and 13 Å of amorphous Al₂O₃, of about 3.1 g/cm³. The channel's two faces have 25 Ge–O and 4 Ge–H bonds, and 2 Ge–Ge between their own atoms. The film has just enough oxygen to close every shell. The learned potentials NEP89 and PET-MAD melted the film and cooled it over about 140 ps, with restraints that kept the faces' chosen bonds, the layers and a small dipole, and kept it from crystallising. It was chosen from several such quenches for a clean gap and a weak field in the channel, in r²SCAN. r²SCAN made and undid 12 defects in it, to let it settle, and relaxed its atoms and its period. A real interface has many local structures, and this is only one model. ", "method": "Plane-wave PAW DFT in our DFT code, with waves that fade out about a cutoff of 510 eV and end at 561, the one k-point (¼, ¼, ¼) and 0.01 eV of Gaussian smearing. A model of springs sketched routes for this step, with its possible partners and the sides from which they meet. PET-MAD and another learned potential followed those, and proposed 3 routes. The meta-GGA r²SCAN took a single point at each one's top, and relaxed the ends of the lowest 2, with all atoms free in a fixed lattice. It ran a climbing-image nudged elastic band of five inner images on 1 of them. The screened hybrid HSE06 then relaxed that route's ends and band again. The values in the double range-separated hybrid HISS and the long-range corrected hybrid LC-ωPBE are single points on HSE06's structures. The values in r²SCAN+rVV10 and the GGA RPBE are single points on r²SCAN's structures. The periodic images of each stage's fitted dipole are removed by this study's own model of layered dielectrics. Every functional's start, top and end were solved with a search for lower electronic states. This is one step at one site of one model, and another mechanism can be lower. The energies have no vibrations, tunnelling or temperature.", "known_errors": "Against 10 measured activation energies of H₂'s reaction with dangling bonds and of the H's loss, with zero-point terms, HSE06 was 0.35 eV off on average (16% of their size). That missed our marks, but beat predicting no change between like cases. The others' mean misses were: HISS 0.36 eV (17%), r²SCAN 0.39 eV (18%). At the Si and Ge of a channel, its barriers counted from H₂ in the gas were on average 0.33 eV too low (21%), and its energies to free an H atom 0.48 eV too high (18%). Some of the measured barriers count from H₂ dissolved in the oxide, which could move that first error by 0.1 eV (6%) either way. Those are all in Si, SiGe, SiC or SiO₂, and no other material's, passivant's or step's energy was checked. In 162 cases drawn at random, a wider search from another seed found a top over 0.1 eV lower in r²SCAN for 11, by up to 1.05 eV (65% of its barrier). In 124 cases, VASP's r²SCAN barrier on the same structures differed by 0.01 eV on average (0.9%). A site alone was relaxed once from the clean stack's structure, with no search for lower forms. ", "notes": ["In HSE06 the molecule starts bonded to O219, 0.54 eV under the separated parts, so the barrier from the start includes freeing it from there.", "In HSE06 and r²SCAN the start reacted as it relaxed, so it was relaxed again with Ge6–F243 held apart, at about a learned potential's distance. It is no minimum, and energies that count from it depend on that distance.", "In HSE06 and r²SCAN the H that is given off ends bonded to Ge16, and not as a free atom.", "In HSE06 the path from the end has to climb at least 0.73 eV out of a well past the top, which is more than its barrier. So no rate is given that way.", "In HSE06 the path passes a well of at least 0.73 eV, so it is more than one step, and only one of its tops was climbed.", "In r²SCAN the path from the end has to climb at least 0.59 eV out of a well past the top, which is more than its barrier. So no rate is given that way.", "In r²SCAN the path passes a well of at least 0.59 eV, so it is more than one step, and only one of its tops was climbed.", "In r²SCAN the path dips at least 0.06 eV under its start on that side of the top, so the barrier from that dip is higher.", "In r²SCAN another route's end, with the products placed otherwise, lies 0.74 eV under this one's, so the barrier from there is that much higher."], "conventions": "The reaction energy is the end's less the start's. Each is this route's own local minimum, with the reactants or the products side by side, and their lowest form can lie well under it. Atoms keep their numbers in the clean stack, but for added ones and the site's own H, which follow those, and z runs across the layers. Each near atom is given in one periodic image, so a bond may cross the cell's edge. An IAO charge is an atom's charge in our DFT code's intrinsic atomic orbitals.", "bonds_in_HSE06": {"broken": ["Ge16–Ge24", "O219–H244", "F243–H244"], "formed": ["Ge6–F243", "Ge16–H244"]}, "barrier_eV": {"HSE06": 1.98, "HISS": 2.13, "LC-ωPBE": 2.2, "r²SCAN": 1.78, "r²SCAN+rVV10": 1.76}, "reverse_barrier_eV": {"HSE06": 0.23, "HISS": 0.39, "LC-ωPBE": 0.66, "r²SCAN": 0.17, "r²SCAN+rVV10": 0.14}, "reaction_energy_eV": {"HSE06": 1.75, "HISS": 1.74, "LC-ωPBE": 1.53, "r²SCAN": 1.62, "r²SCAN+rVV10": 1.62}, "agreement_of_the_functionals": {"spread_of_the_barrier": "0.52 eV, or 26% of HSE06's barrier", "all_give_the_reaction_energy_one_sign": true}, "paths": {"HSE06": {"distance_along_it_angstrom": [0.0, 1.87, 3.71, 5.23, 7.36, 9.37, 10.51], "uncorrected_energy_eV": [0.0, 1.14, 1.08, 0.57, 0.41, 1.98, 1.75], "lengths_angstrom": {"Ge6–F243": [2.53, 1.87, 1.78, 1.78, 1.78, 1.77, 1.76], "Ge16–Ge24": [2.47, 2.46, 2.46, 2.46, 2.45, 2.72, 3.21], "Ge16–H244": [4.11, 4.01, 3.35, 2.83, 1.54, 1.58, 1.56], "O219–H244": [1.33, 1.03, 2.58, 2.6, 4.33, 3.7, 3.78], "F243–H244": [1.04, 2.59, 2.62, 2.55, 2.36, 2.51, 2.64]}}, "r²SCAN": {"distance_along_it_angstrom": [0.0, 1.2, 3.27, 4.8, 6.89, 8.87, 9.89], "uncorrected_energy_eV": [0.0, -0.06, 0.76, 0.24, 0.18, 1.78, 1.61], "lengths_angstrom": {"Ge6–F243": [2.53, 1.89, 1.81, 1.78, 1.8, 1.78, 1.77], "Ge16–Ge24": [2.47, 2.46, 2.46, 2.47, 2.46, 2.75, 3.15], "Ge16–H244": [4.11, 4.26, 3.35, 2.95, 1.54, 1.58, 1.56], "O219–H244": [1.3, 0.97, 2.48, 2.5, 4.22, 3.66, 3.76], "F243–H244": [1.07, 2.06, 2.56, 2.61, 2.39, 2.57, 2.65]}}}, "hydrogen's_vibrations_in_r²SCAN": {"moving_atoms_with_all_others_held": ["H244"], "harmonic_modes_per_cm": {"start": [1165, 1235, 1546], "top": [486, 670, 1796], "end": [553, 677, 1935]}, "note": "The top's unstable mode needs atoms that are held here, so it isn't among these, and the top's zero-point term keeps a mode too many.", "zero_point_energy_to_add_eV": {"barrier": {"H": -0.062, "D": -0.044}, "reverse_barrier": {"H": -0.013, "D": -0.009}, "reaction_energy": {"H": -0.048, "D": -0.034}}}, "electrons_in_HSE06": {"gap of Ge, eV": 0.67, "start": {"iao_charges": {"F243": -0.52, "H244": 0.43, "Ge6": 0.2}, "hirshfeld_spins": {"Ge6": 0.42, "Ge9": 0.08}, "localised orbitals over the valence edge of Ge": [{"eV": -0.28, "spin": "up", "filling": 1.0, "largest_shares": {"Ge6": 0.24, "Ge9": 0.06, "Ge16": 0.04, "Ge17": 0.04}}, {"eV": 0.76, "spin": "down", "filling": 0.0, "largest_shares": {"Ge6": 0.19, "Ge9": 0.05, "Ge3": 0.05, "Ge16": 0.04}}]}, "top": {"iao_charges": {"F243": -0.49, "H244": -0.02, "Ge6": 0.69}, "hirshfeld_spins": {"Ge24": 0.19, "Ge16": 0.13, "Ge6": 0.13, "H244": 0.1}, "localised orbitals over the valence edge of Ge": [{"eV": 0.06, "spin": "up", "filling": 1.0, "largest_shares": {"Ge24": 0.17, "Ge6": 0.1, "H244": 0.1, "Ge16": 0.1}}]}, "end": {"iao_charges": {"F243": -0.49, "H244": -0.01, "Ge6": 0.56}, "hirshfeld_spins": {"Ge24": 0.39}, "localised orbitals over the valence edge of Ge": [{"eV": 0.42, "spin": "down", "filling": 0.0, "largest_shares": {"Ge24": 0.28, "Ge32": 0.05}}]}}, "ends_in_HSE06": {"start": [{"atom": "F243", "bonds_angstrom": {"H244": 1.036}}, {"atom": "H244", "bonds_angstrom": {"F243": 1.036, "O219": 1.333}, "bond_angles_degrees": [173.9]}, {"atom": "Ge6", "bonds_angstrom": {"Ge16": 2.447, "Ge9": 2.453, "Ge3": 2.483}, "bond_angles_degrees": [99.8, 102.4, 107.9]}], "end": [{"atom": "F243", "bonds_angstrom": {"Ge6": 1.761}}, {"atom": "H244", "bonds_angstrom": {"Ge16": 1.556}}, {"atom": "Ge6", "bonds_angstrom": {"F243": 1.761, "Ge16": 2.424, "Ge3": 2.448, "Ge9": 2.478}, "bond_angles_degrees": [84.6, 100.7, 104.3, 110.1, 128.4, 131.1]}]}, "near_atoms_in_HSE06_angstrom": {"start": {"H244": [0.88, 0.28, -2.58], "Ge16": [0.53, 1.36, 1.37], "F243": [0.8, 1.06, -1.91], "O115": [0.26, -2.29, -1.07], "Ge6": [2.31, 0.39, 0.01], "Ge21": [-0.98, -0.04, 2.69], "Ge7": [-0.87, 2.98, 0.14], "Ge13": [-2.37, -1.51, 1.25], "Ge5": [-0.87, -3.02, 0.02], "O117": [-1.41, 2.65, -1.57], "O112": [-3.09, 0.31, -1.6], "O219": [1.12, -0.72, -3.43], "Ge9": [3.35, -1.42, 1.31], "Al176": [0.8, -2.69, -2.7], "Ge2": [-3.94, -0.21, -0.18], "Ge24": [1.85, 2.76, 2.92], "O137": [3.75, 0.23, -2.58], "Al148": [-0.35, 3.74, -2.55], "Al197": [2.95, -1.03, -3.53], "O224": [2.56, -2.69, -3.05], "Ge3": [4.1, 2.1, 0.16], "O138": [-0.29, 2.74, -4.1], "O124": [-1.15, -0.19, -4.83], "O139": [1.37, 4.01, -2.85], "Al143": [0.62, -0.48, -5.14], "O230": [2.7, 2.1, -4.36], "O113": [4.54, 2.47, -1.49], "Al158": [4.14, 1.98, -3.19]}, "top, those over 0.1 Å from the start": {"H244": [0.0, 0.0, 0.0], "Ge16": [0.42, 1.07, 1.08], "F243": [1.57, 1.26, -1.49], "Ge6": [2.69, 0.56, -0.32], "O117": [-1.33, 2.58, -1.61], "O219": [1.12, -0.86, -3.42], "Ge9": [3.32, -1.43, 1.1], "Ge24": [1.81, 2.63, 2.82], "O137": [3.74, 0.17, -2.35], "O224": [2.61, -2.73, -2.94], "Ge3": [4.32, 2.29, 0.16], "O113": [4.7, 2.48, -1.54]}, "end, those over 0.1 Å from the start": {"H244": [-0.46, 0.09, -0.18], "Ge16": [0.1, 1.0, 0.96], "F243": [1.7, 0.98, -1.41], "Ge6": [2.37, 0.67, 0.19], "Ge21": [-1.05, -0.06, 2.79], "O219": [1.13, -0.89, -3.46], "Ge9": [3.32, -1.39, 1.18], "O137": [3.85, 0.16, -2.6], "O224": [2.64, -2.73, -2.98], "Ge3": [4.23, 2.26, 0.22]}}, "run_times": ["r²SCAN relaxation in our DFT code (242 atoms): 102 s on 16 vCPUs (AMD EPYC).", "r²SCAN single point with a search for lower states in our DFT code, 2 runs (241 to 242 atoms): 150 to 424 s each on 16 vCPUs (AMD EPYC, Intel Xeon 6975P-C).", "sketches of the reaction's routes from a model of springs: 4 s on 2 vCPUs (AMD EPYC).", "searches for saddles and their ends with a learned potential, and not DFT (243 atoms): 56 s on one shared H100.", "r²SCAN single point in our DFT code, 3 runs (243 atoms): 131 to 1,198 s each on 16 vCPUs (AMD EPYC, Intel Xeon).", "r²SCAN relaxation of a reaction's end in our DFT code, 4 runs (241 to 243 atoms): 355 to 1,561 s each on 16 vCPUs (AMD EPYC, Intel Xeon).", "search of the reaction's routes with the learned potential PET-MAD (243 atoms): 829 s on 16 vCPUs (AMD EPYC).", "r²SCAN relaxation of a reaction's end in our DFT code, 4 runs (242 to 243 atoms): 15 to 32 s each on one H100.", "r²SCAN elastic band in our DFT code (243 atoms): 196 s on one H100.", "r²SCAN single point with a search for lower states in our DFT code, 4 runs (242 to 243 atoms): 20 to 24 s each on one H100.", "HSE06 relaxation in our DFT code (242 atoms): 231 s on 32 vCPUs (AMD EPYC).", "HSE06 single point with a search for lower states in our DFT code, 5 runs (241 to 243 atoms): 51 to 64 s each on one H100.", "HSE06 relaxation of a reaction's end in our DFT code, 5 runs (241 to 243 atoms): 20 to 64 s each on one H100.", "HSE06 elastic band in our DFT code (243 atoms): 565 s on one H100.", "HSE06 single point with a search for lower states in our DFT code (242 atoms): 1,888 s on 32 vCPUs (Intel Xeon).", "HISS single point with a search for lower states in our DFT code, 5 runs (241 to 243 atoms): 66 to 84 s each on one H100.", "HISS single point with a search for lower states in our DFT code (242 atoms): 83 s on one H200.", "RPBE single point with a search for lower states in our DFT code, 4 runs (242 to 243 atoms): 15 to 17 s each on one H100.", "RPBE single point with a search for lower states in our DFT code, 2 runs (241 to 242 atoms): 232 to 305 s each on 16 vCPUs (Intel Xeon, Intel Xeon 6975P-C).", "r²SCAN+rVV10 single point with a search for lower states in our DFT code, 5 runs (241 to 243 atoms): 16 to 20 s each on one H100.", "r²SCAN+rVV10 single point with a search for lower states in our DFT code (242 atoms): 265 s on 16 vCPUs (Intel Xeon).", "LC-ωPBE single point with a search for lower states in our DFT code, 5 runs (241 to 243 atoms): 105 to 152 s each on one H100.", "LC-ωPBE single point with a search for lower states in our DFT code (242 atoms): 7,113 s on 32 vCPUs (Intel Xeon).", "r²SCAN displacements of hydrogen in our DFT code, 3 runs (243 atoms): 586 to 1,614 s each on 16 vCPUs (AMD EPYC, Intel Xeon)."]}